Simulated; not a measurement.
{"material": "A free film of antipolar orthorhombic (Pbca) HfO2 with (100) faces, 6 layers of cations thick, at its crystal's own lattice, bare", "series": ["A free film of HfO2, about 1.5 nm thick, at its crystal's own lattice, bare. What changes is the phase and its face.", "A free film of HfO2 with faces that come from the fluorite cube's {100}, 6 layers of cations thick, at its crystal's own lattice, bare. What changes is the phase and its face.", "A free film of a compound in the phase antipolar orthorhombic (Pbca) with (100) faces, 6 layers of cations thick, at its crystal's own lattice, bare. What changes is the compound.", "A free film of antipolar orthorhombic (Pbca) HfO2 with (100) faces, at its crystal's own lattice, bare. What changes is the thickness.", "A free film of antipolar orthorhombic (Pbca) HfO2 with (100) faces, 6 layers of cations thick, bare. What changes is the strain.", "A free film of antipolar orthorhombic (Pbca) HfO2 with (100) faces, 6 layers of cations thick, at its crystal's own lattice, with both faces ended alike. What changes is the ending.", "A free film of antipolar orthorhombic (Pbca) HfO2 with (100) faces, 6 layers of cations thick, at its crystal's own lattice, bare. What changes is the cell, in which a larger one allows more reconstructions."], "method": "Plane-wave PAW DFT in VASP 6.6.1, with static nuclei and a 600 eV cutoff, on a neutral periodic film of Hf12O24 with 14 Å of vacuum and a dipole correction. It was cut from the crystal's r²SCAN+rVV10 structure (indexed on a cell of 9.976, 5.215 and 5.042 Å at 90.0°, 90.0° and 90.0°), with a face of 5.042 × 5.215 Å at 90.0°. Energies are on a 2×2 k-mesh that is shifted off Γ. Levels are on a 2×2 one with Γ, which can miss a band's edge, and so are HSE06's energies, as differences from r²SCAN+rVV10's. One-shot HSE06 is HSE06's energy and levels on r²SCAN+rVV10's orbitals, without self-consistency. There is no vibrational energy, substrate or electrode. The learned potential PET-MAD, with an electrostatic term of ours, relaxed 333 arrangements of a face on 2 cuts of the crystal, with the inside held, and then 31 whole films. It also relaxed 42 starts made from the forms that like films take at another thickness or strain, in a smaller cell or in a like compound. With steps from PET-MAD, r²SCAN+rVV10 relaxed 7 structures, and this is the lowest that keeps the phase. The others ended -0.08, +0.14, +0.28, +0.51, +0.54 and -1.21 eV from it. No larger cell was searched, and no other phase unless this film or a like one fell into it. Every atom was free, with no symmetry. The other functionals' values are single points on that structure and on its crystal's. By our own marks, a film keeps its phase if at most a twentieth of its middle layers' bonds break, as few are new, and as vectors they lie within 0.35 Å of the crystal's on average. A bond that moves by over 1.2 Å counts as broken.", "known_errors": ["r²SCAN+rVV10's bare surface energies, as means over Wulff shapes, against 17 measured on oxides, nearly all by calorimetry on powders: 28% off on average (our mark is 25%), and 7 are too large in size; the changes between them are 79% off (mark 50%), and 37 of 49 go the right way. This missed our marks. The measurements disagree too: monoclinic ZrO2 has 3.45 J/m² by its heat of solution (Radha et al., 2009), and 1.93 by that of adsorbing water (Drazin and Castro, 2015).", "r²SCAN+rVV10's shifts of the outer atoms, against 18 from diffraction on TiO2, Al2O3, MgO and ZnO: 64% off on average (our mark is 40%), and 12 are too large in size; 16 of 18 have the right sign. This missed our marks.", "The crystals' ionisation energies in HSE06, one-shot or self-consistent, against 9 from photoemission on oxides and GaN: 7% off on average (our mark is 10%), and 3 are too large in size; the changes between them are 71% off (mark 50%), and 24 of 27 go the right way. This missed our marks.", "A search with twice the effort, from another seed, found a lower form, by over 0.02 J/m², in 0 of 40 bare films that keep their phase. The largest gain was 0.00 J/m², or 0% of their mean surface energy.", "The records give the forms so found, but a film with no such start may have missed as much.", "In PBEsol, Quantum ESPRESSO's energies for each area differ from VASP's by 1.1% on average, in 82 of our bare films.", "On average over the 348 of our bare HfO2 films that had both, one-shot HSE06 differs from self-consistent HSE06 by 0.3% in the energy for each area, +0.05 eV (+0.6%) in the ionisation energy and +0.13 eV (+2.5%) in the gap.", "Another code, our DFT code, with its own PAW files, puts the polar, antipolar and tetragonal crystals' r²SCAN+rVV10 energies over the monoclinic's within 2.1 meV per cation of VASP's, and within 3.5%."], "doubts": ["Some of these results are doubtful; see the notes after them."], "thickness_at_the_crystal's_density_nm": 1.5, "r²SCAN+rVV10_phase": "Of the 40 bonds that its middle has as cut, it has broken 0, and it has made 0 new. As vectors they lie 0.02 Å from the crystal's. The coordination there is 6.9. So it keeps its phase. It is only metastable, as another film that was found lies 1.21 eV a cell (101 meV per cation) lower in r²SCAN+rVV10, at the same lattice. Of the 40 bonds that that one's middle has as cut, it has broken 15, and it has made 4 new. As vectors they lie 0.98 Å from the crystal's. The coordination there is 6.6. So it has left its phase, as it was cut. Of the compound's crystals that we calculated, each turned and strained to fit, the nearest to its middle is monoclinic (P2₁/c), with the atoms a root-mean-square 0.18 Å off, and the next is non-polar orthorhombic (Pbcn), at 0.33 Å. That is no close fit.", "energies": {"about": "The film's energy over that of its crystal, for the area of its two faces, so it's their mean.", "surface_energy_J_per_m2": {"r²SCAN+rVV10": 2.371, "r²SCAN": 2.112, "PBEsol": 1.949, "LDA": 2.168, "one-shot HSE06": 1.958, "HSE06": 1.951, "spread_as_percent_of_the_main_value": 18}, "the_compound's_usual_phase": "monoclinic (P2₁/c)", "the_film's_energy_over_that_phase's_crystal_meV_per_cation": {"r²SCAN+rVV10": 672.4, "r²SCAN": 621.8, "PBEsol": 575.3, "LDA": 622.0, "one-shot HSE06": 592.4, "HSE06": 591.5}, "its_own_crystal's_part_of_that_meV_per_cation": {"r²SCAN+rVV10": 24.0, "r²SCAN": 44.1, "PBEsol": 42.3, "LDA": 28.9, "one-shot HSE06": 56.9, "HSE06": 57.8}}, "r²SCAN+rVV10_stress": {"about": "The film's stress beyond its crystal's, as the mean of its two faces. It's positive where a face would shrink, and x is along the cell's first axis.", "surface_stress_N_per_m": {"xx": -2.3, "yy": 0.79, "xy": 0.0}}, "levels_eV": {"the_top's_vacuum_over_the_bottom's": {"r²SCAN+rVV10": 0.0, "r²SCAN": 0.0, "PBEsol": 0.0, "LDA": 0.0, "HSE06": 0.0}, "about_the_edges": "Against the vacuum beside each face. The film's own edges are its last filled and first empty levels, wherever in the film they lie. The crystal's edges are those of the bulk, placed by the mean potential at the middle layers' cations, so they leave out surface states and confinement.", "the_film's_own_edges": {"r²SCAN+rVV10": {"top": {"ionisation_energy": 7.45, "electron_affinity": 3.13}, "bottom": {"ionisation_energy": 7.45, "electron_affinity": 3.13}, "gap": 4.32}, "one-shot HSE06": {"top": {"ionisation_energy": 8.19, "electron_affinity": 2.69}, "bottom": {"ionisation_energy": 8.19, "electron_affinity": 2.69}, "gap": 5.5}, "HSE06": {"top": {"ionisation_energy": 8.16, "electron_affinity": 2.77}, "bottom": {"ionisation_energy": 8.16, "electron_affinity": 2.77}, "gap": 5.39}}, "the_crystal's_edges": {"r²SCAN+rVV10": {"top": {"ionisation_energy": 7.98, "electron_affinity": 3.06}, "bottom": {"ionisation_energy": 7.98, "electron_affinity": 3.06}, "gap": 4.92}, "one-shot HSE06": {"top": {"ionisation_energy": 8.74, "electron_affinity": 2.56}, "bottom": {"ionisation_energy": 8.74, "electron_affinity": 2.56}, "gap": 6.18}, "HSE06": {"top": {"ionisation_energy": 8.73, "electron_affinity": 2.65}, "bottom": {"ionisation_energy": 8.73, "electron_affinity": 2.65}, "gap": 6.09}}}, "r²SCAN+rVV10_structure": {"about": "Coordinations are Hoppe's effective ones, with their weighted bond lengths. An anion's charge is Bader's, with its hydrogens'. A face's anions are those down to 1.2 Å under its outer layer of cations.", "space_group_within_0.05_A": "P2_1/c", "its_cut_leaves_two_like_faces": true, "the_crystal": {"coordination": 6.9, "bond_A": 2.132, "bader_charge_e": 2.66, "anions": ["8 O on 3 cations at 2.10 Å, -1.32 e", "8 O on 4 cations at 2.17 Å, -1.34 e"]}, "layers_of_cations_from_the_top": {"coordination": [5.4, 6.8, 6.9, 6.9, 6.8, 5.4], "bond_A": [2.075, 2.128, 2.135, 2.135, 2.128, 2.075], "bader_charge_e": [2.57, 2.65, 2.66, 2.66, 2.65, 2.57]}, "spacings_between_them_A": [2.248, 2.693, 2.297, 2.693, 2.248], "their_changes_from_the_crystal's_percent": [-2.3, 0.2, -0.1, 0.2, -2.2], "each_face's_anions_and_any_foreign_ones_inside": {"top": ["2 O on 2 cations at 1.98 Å, -1.23 e", "2 O on 4 cations at 2.21 Å, -1.36 e"], "bottom": ["2 O on 2 cations at 1.98 Å, -1.23 e", "2 O on 4 cations at 2.21 Å, -1.36 e"]}, "cell_A": [[5.042, 0.0, 0.0], [0.0, 5.215, 0.0], [0.0, 0.0, 28.1]], "fractional_positions": {"O": "0.5949 0.3486 0.7517; 0.0950 0.1506 0.7516; 0.5060 0.7702 0.6878; 0.0060 0.7291 0.6878; 0.4932 0.2466 0.6660; 0.9932 0.2527 0.6660; 0.8735 0.8744 0.6032; 0.3736 0.6249 0.6032; 0.3693 0.1221 0.5741; 0.8693 0.3772 0.5740; 0.0024 0.7614 0.5084; 0.5024 0.7378 0.5084; 0.4987 0.2614 0.4916; 0.9987 0.2378 0.4916; 0.1319 0.6221 0.4260; 0.6319 0.8771 0.4259; 0.6276 0.3743 0.3968; 0.1277 0.1248 0.3968; 0.0080 0.7466 0.3340; 0.5080 0.7526 0.3340; 0.9953 0.2701 0.3122; 0.4952 0.2291 0.3122; 0.9063 0.8486 0.2484; 0.4064 0.6506 0.2483", "Hf": "0.2655 0.4347 0.7167; 0.7655 0.0646 0.7167; 0.2475 0.9555 0.6367; 0.7475 0.5438 0.6367; 0.2450 0.4621 0.5409; 0.7450 0.0372 0.5409; 0.2562 0.9621 0.4591; 0.7562 0.5372 0.4591; 0.2537 0.4555 0.3633; 0.7537 0.0438 0.3633; 0.2357 0.9346 0.2833; 0.7357 0.5646 0.2833"}}, "notes_on_the_results": {"doubts": ["Any faces with which it leaves its phase are passed over, so its faces needn't be those that it has at other thicknesses.", "No barrier towards the lower film was calculated, so this one may only rest on a shoulder on the way there."]}, "run_times": ["a crystal's r²SCAN+rVV10 relaxation in VASP, with steps from PET-MAD, 3 runs (12 to 24 atoms): 415 to 482 s each on 16 vCPUs (AMD EPYC).", "a search of the faces with the learned potential PET-MAD, 3 runs (36 atoms): 131 to 278 s each on 16 vCPUs (AMD EPYC, Intel Xeon).", "a film's r²SCAN+rVV10 relaxation in VASP, with steps from PET-MAD, 7 runs (36 atoms): 342 to 1,116 s each on 16 vCPUs (AMD EPYC).", "relaxations with the learned potential PET-MAD, 7 runs (36 atoms): 31 to 121 s each on 8 vCPUs (AMD EPYC).", "a film's single points in VASP, in r²SCAN+rVV10, r²SCAN, PBEsol and the LDA, with Bader's charges by critic2 (36 atoms): 494 s on 16 vCPUs (AMD EPYC).", "a film's one-shot HSE06 single point in VASP, after one in r²SCAN+rVV10 (36 atoms): 306 s on 16 vCPUs (AMD EPYC).", "a film's HSE06 single point in VASP, after one in r²SCAN+rVV10 (36 atoms): 1,150 s on 32 vCPUs (Intel Xeon).", "a crystal's single points in VASP, in r²SCAN+rVV10, r²SCAN, PBEsol and the LDA, with Bader's charges by critic2 (24 atoms): 301 s on 8 vCPUs (AMD EPYC).", "a crystal's one-shot HSE06 single point in VASP, after one in r²SCAN+rVV10, 2 runs (24 atoms): 127 to 238 s each on 16 vCPUs (AMD EPYC, Intel Xeon).", "a crystal's HSE06 single point in VASP, after one in r²SCAN+rVV10, 3 runs (12 to 24 atoms): 583 to 3,796 s each on 32 vCPUs (AMD EPYC).", "a crystal's single points in VASP, in r²SCAN+rVV10, r²SCAN, PBEsol and the LDA, with Bader's charges by critic2, 2 runs (12 to 24 atoms): 176 to 325 s each on 16 vCPUs (AMD EPYC).", "a crystal's one-shot HSE06 single point in VASP, after one in r²SCAN+rVV10 (12 atoms): 135 s on 8 vCPUs (AMD EPYC).", "a crystal's r²SCAN+rVV10 relaxation in VASP, with steps from PET-MAD, 6 runs (12 atoms): 264 to 519 s each on 8 vCPUs (AMD EPYC)."]}